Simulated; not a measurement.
{"material": "amorphous As₁₆Ga₁₀Te₇₄", "nominal_atomic_percent": {"As": 16.0, "Ga": 10.0, "Te": 74.0}, "how_its_cells_were_made": "A learned potential (a NEP) cooled 6 melts of about 100 atoms (starting temperature 1200 K) at 0.7 K/ps, under 0.3 GPa, and another, PET-MAD, annealed them. VASP, in r²SCAN+rVV10 without spin, then relaxed each glass's atoms and volume at 0 K. The melts were cooled under a load, which was chosen to bring six trial glasses near their measured densities. So fast a quench leaves more disorder than a real glass has, and the composition may really crystallise or unmix.", "cell": "Number 1 of 6. One cell's values scatter about the glass's.", "atoms_in_the_cell": {"As": 16, "Ga": 10, "Te": 74}, "structure": {"method": "A learned potential's quench, last relaxed in r²SCAN+rVV10 by our DFT code.", "cubic_cell_side_angstrom": 15.026, "positions_angstrom": {"As": [[2.54, 6.69, 4.44], [9.8, 9.12, 2.85], [12.66, 3.81, 0.57], [7.86, 12.34, 9.19], [13.97, 11.54, 3.52], [14.95, 10.82, 5.76], [1.18, 5.32, 8.65], [13.42, 14.78, 0.37], [13.15, 14.65, 5.38], [3.93, 14.85, 4.78], [10.37, 6.76, 2.34], [14.93, 1.31, 5.61], [6.73, 9.0, 1.49], [4.64, 5.47, 11.47], [8.91, 14.58, 9.34], [3.59, 5.54, 7.94]], "Ga": [[9.56, 9.97, 13.89], [14.83, 10.83, 14.67], [5.43, 3.54, 5.36], [7.3, 3.1, 9.51], [4.6, 2.09, 1.54], [10.75, 6.97, 5.96], [13.21, 6.9, 14.47], [11.02, 11.41, 10.36], [1.14, 13.98, 12.56], [3.44, 5.55, 0.76]], "Te": [[12.81, 2.38, 4.46], [13.28, 8.63, 8.52], [8.98, 5.91, 0.35], [10.49, 13.65, 1.87], [0.1, 9.74, 2.0], [0.21, 7.28, 5.48], [9.48, 1.48, 14.57], [2.89, 4.32, 5.64], [7.09, 0.8, 10.74], [5.37, 6.1, 2.47], [1.31, 5.68, 2.31], [0.84, 14.9, 8.77], [11.05, 5.76, 13.35], [10.03, 11.64, 7.89], [6.09, 15.01, 1.08], [7.96, 9.41, 6.84], [3.1, 0.35, 11.44], [14.15, 3.32, 11.15], [9.99, 12.73, 4.51], [6.13, 10.67, 12.59], [2.71, 1.55, 3.23], [6.37, 14.71, 3.84], [6.94, 5.32, 6.61], [12.95, 6.49, 2.08], [8.64, 3.13, 7.26], [2.33, 11.88, 6.01], [2.05, 11.65, 13.42], [9.29, 0.11, 5.64], [9.85, 1.33, 2.28], [5.52, 10.28, 4.16], [10.2, 9.25, 11.49], [11.22, 10.18, 0.91], [10.25, 13.67, 11.45], [14.83, 4.77, 14.46], [6.2, 12.52, 7.15], [14.16, 14.16, 10.84], [1.86, 8.66, 11.2], [7.34, 11.53, 1.64], [8.0, 12.21, 14.01], [14.31, 2.42, 2.15], [4.57, 3.52, 9.42], [0.6, 0.75, 14.37], [12.83, 5.48, 6.8], [2.22, 12.03, 9.11], [2.8, 12.28, 3.17], [11.03, 4.59, 8.88], [5.44, 8.29, 6.07], [1.52, 4.69, 11.17], [7.34, 8.4, 13.93], [3.77, 13.19, 0.19], [14.08, 8.88, 13.05], [6.41, 3.51, 2.91], [12.86, 5.73, 10.79], [5.03, 1.42, 6.8], [0.37, 13.64, 2.89], [3.64, 3.29, 14.48], [13.71, 11.14, 10.0], [4.52, 13.54, 9.24], [6.25, 7.17, 10.36], [13.0, 12.62, 13.85], [8.4, 4.83, 11.08], [11.58, 9.19, 4.79], [6.35, 4.11, 12.94], [4.07, 9.03, 1.41], [12.17, 1.56, 13.83], [11.59, 0.75, 7.19], [9.43, 7.41, 8.18], [5.1, 14.2, 12.99], [13.43, 12.5, 7.07], [4.28, 9.27, 9.94], [3.41, 7.59, 14.12], [9.11, 5.68, 4.35], [1.02, 8.11, 8.43], [14.53, 2.33, 8.03]]}}, "density": {"method": "The volume that VASP's r²SCAN+rVV10 gave after the learned potential's quench.", "known_error": "It was about 4% under the measured density in 32 chalcogenide glasses and films.", "g_per_cm3": 5.55}, "thermal_conductivity": {"method": "Calculated by the harmonic theory of Allen and Feldman, in r²SCAN+rVV10 without spin, by our plane-wave PAW DFT code. That relaxed the cell's atoms again at its volume, to 0.003 eV/Å, and found its force constants by perturbation theory, at 420 eV and Γ. They were interpolated to 4×4×4 wavevectors. The long-ranged forces of the Born charges are left out in this cell, where the filled and empty levels at that k-point, which may be a defect's, lie within 0.5 eV, and the levels there are smeared by 0.05 eV. A mode's diffusivity sums its couplings to the others by the heat flux, and we gave that sum's delta function a Gaussian's standard deviation of 0.28 meV, which is four spacings of the lower half of the modes. The modes have Bose–Einstein statistics, and the structure is frozen at every temperature. Anharmonicity, the long free paths of sound waves, any electrons' heat and a film's interfaces are left out.", "known_error": "It usually reads low, and it failed its check on changes. For about 35 chalcogenide glasses and films at room temperature, it gave a median of about 0.75 of the measured value, and 0.6 to 1.15 for eight in ten. Most bulk selenides read about 0.7, as did Ge₂Sb₂Te₅, the best-measured film, while one laboratory's films and two Te-rich glasses mostly read high. It followed the changes among bulk Ge–Ga–Se glasses, but among like tellurides it did worse than assuming none. Other temperatures are unchecked, and many such glasses soften or crystallise below 600 K.", "at_300_k_w_per_m_k": 0.13, "along_x_y_and_z_at_300_k_w_per_m_k": [0.128, 0.121, 0.141], "by_temperature_w_per_m_k": {"100 K": 0.123, "150 K": 0.127, "200 K": 0.128, "250 K": 0.129, "300 K": 0.13, "400 K": 0.13, "500 K": 0.13, "600 K": 0.13}}, "run_times": ["r²SCAN+rVV10 relaxation, perturbation theory and Allen–Feldman sums in our DFT code (100 atoms): 4,468 s on 16 vCPUs (AMD EPYC)."]}